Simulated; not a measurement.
{"formula": "Zn2In3Ga9", "space_group": "Immm", "property": "relaxed structure and formation energy", "method": {"name": "r²SCAN", "program": "dft", "known_error": "On alloys and other crystals with few anions or none in our tests, it missed measured formation enthalpies by 0.05 eV per atom and volumes by 1.5% on average. Its competing phases and elements may have used any of our builds. Put on one zero, their energies agreed within 0.13 meV per atom in nine of ten, but about one magnetic run in fifty ended in another state."}, "notes": ["The hull is built from a list of measured and predicted phases of these elements, in the same method. Most of those were relaxed by a learned potential and then loosely by DFT, which in a few left the potential's cell as it was.", "The states at the Fermi level are averaged over about 0.1 eV.", "A label such as In1 counts that element's sites, in the structure's order.", "The formation energy is relative to hcp Zn, tetragonal In and α-Ga.", "Our list of phases has no other structure of this formula, so none was compared."], "values": {"formation_energy_eV_per_atom": 0.072, "energy_above_hull_meV_per_atom": 75, "cohesive_energy_eV_per_atom": 2.48, "band_gap_eV": 0.0, "states_at_fermi_level_per_eV_per_atom": 0.32, "unenhanced_sommerfeld_coefficient_mJ_per_K2_per_mol_of_atoms": 0.76, "density_g_per_cm3": 6.74, "volume_Å3_per_atom": 19.41, "magnetic_order": "none", "dimensions_of_bonding": 3, "is_polar": false, "nearest_neighbours_Å": {"Ga–Ga": 2.58, "Zn–Ga": 2.68, "In–Ga": 3.07}, "neighbours": {"Zn": "8 Ga (2 at 2.68, 4 at 2.72 and 2 at 3.01 Å) and 2 In at 3.11 Å", "In1": "12 Ga (8 at 3.16 and 4 at 3.44 Å)", "In2": "10 Ga (2 at 3.07, 4 at 3.13 and 4 at 3.14 Å) and 2 Zn at 3.11 Å", "Ga1": "4 Ga at 2.85 Å, 4 Zn at 3.01 Å and 4 In at 3.07 Å [cuboctahedron]", "Ga2": "4 Ga (1 at 2.58, 1 at 2.65 and 2 at 2.70 Å), 1 Zn at 2.68 Å and 4 In (2 at 3.14 and 2 at 3.16 Å)", "Ga3": "4 Ga (1 at 2.65, 2 at 2.70 and 1 at 2.85 Å), 2 Zn at 2.72 Å and 3 In (2 at 3.13 and 1 at 3.44 Å)"}, "shortest_distances_of_other_pairs_Å": {"In–In": 3.94}, "lowest_mixture_of_other_formulas": [{"formula": "Ga", "share_of_atoms": 0.643}, {"formula": "ZnIn2", "space_group": "Fm-3m", "share_of_atoms": 0.321, "formation_energy_eV_per_atom": -0.011, "structure_is_from": "Alexandria"}, {"formula": "Zn", "share_of_atoms": 0.036}], "energy_above_that_mixture_meV_per_atom": 75}, "structure": {"cell": {"a": 4.193, "b": 10.497, "c": 12.352}, "sites": [["Zn", "4g", 0, 0.2944, 0], ["In", "2b", 0, 0.5, 0.5], ["In", "4j", 0.5, 0, 0.3189], ["Ga", "2c", 0.5, 0.5, 0], ["Ga", "8l", 0, 0.123, 0.1608], ["Ga", "8l", 0, 0.2162, 0.36]], "relaxed_in": "r²SCAN", "before_relaxation": {"source": "a calculated one from the Alexandria database", "space_group": "Immm", "cell": {"a": 4.202, "b": 10.987, "c": 12.356}, "sites": [["Zn", "4g", 0, 0.305, 0], ["In", "2b", 0, 0.5, 0.5], ["In", "4j", 0.5, 0, 0.3119], ["Ga", "2c", 0.5, 0.5, 0], ["Ga", "8l", 0, 0.1241, 0.1585], ["Ga", "8l", 0, 0.2183, 0.3615]]}}, "notes_on_the_results": {"notes": ["DFT reaches this structure both by itself and after a learned potential has taken the relaxation's first steps. No distortion of lower symmetry was looked for, except any that an order of spins or orbitals brings, so the crystal may be unstable against one.", "No moments survive from a start with parallel spins."]}, "run_times": {"relaxation_and_ground_state": ["The learned potential PET-MAD, first guess at the structure, which DFT may not use (14 atoms): 16 s on 4 vCPUs (AMD EPYC).", "r²SCAN single point, 3 runs (14 atoms): from 8 s (135 k-points, light settings) to 12 s (40 k-points, spin-polarised) on 4 vCPUs (AMD EPYC), summing to 32 s.", "r²SCAN single point (14 atoms, 135 k-points, spin-polarised, light settings): 5 s on 16 vCPUs (AMD EPYC).", "r²SCAN relaxation, 5 runs (14 atoms): from 6 s (81 k-points, 6 steps) to 27 s (324 k-points, 5 steps) on 16 vCPUs, summing to 71 s.", "r²SCAN single point with band energies (14 atoms, 160 k-points, bands at 135 k-points): 22 s on 16 vCPUs (Intel Xeon).", "Together these used 29 vCPU-minutes."]}}